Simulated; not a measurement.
{"formula": "LaHS", "space_group": "P6_3/mmc", "property": "effective masses", "method": {"name": "r²SCAN without spin–orbit coupling or phonons, as the bare bands' conductivity masses, averaged over each edge's carriers at 300 K", "program": "The DFT code and BoltzTraP2 26.3.1", "known_error": "In our tests against HSE06 with spin–orbit coupling, r²SCAN's mean masses were 8% off for the electrons of 12 semiconductors and 13% off for the holes of nine, which were mostly too light."}, "notes": ["A carrier's mass is the harmonic mean over directions.", "The distance to the next band is the least at one k-point, among the states within 0.1 eV of the edge.", "Coordinates of k are in the reciprocal axes of the conventional cell.", "The remaining notes are on the crystal's structure and ground state.", "The gap in r²SCAN is typically 20 to 30% too narrow, by our tests."], "caution": "The crystal's structure or ground state is in some doubt; see the notes after the results.", "structure": {"cell": {"a": 4.054, "c": 7.652}, "sites": [["La", "2c", "1/3", "2/3", 0.25], ["H", "2d", "1/3", "2/3", 0.75], ["S", "2a", 0, 0, 0]], "relaxed_in": "r²SCAN", "starting_structure": "a calculated one, made by putting other elements into a structure from the Materials Project or the Crystallography Open Database and relaxing it with the learned potential PET-OMat"}, "values": {"electron_mass_mₑ": 0.48, "electron_masses_by_direction_mₑ": {"in the ab plane": 0.49, "along c": 0.46}, "electron_density_of_states_mass_mₑ": 0.47, "effective_density_of_conduction_states_at_300_K_per_cm3": 8e+18, "conduction_bottom_at": "Γ", "distance_to_the_next_conduction_band_eV": 0.6, "hole_mass_mₑ": 1.2, "hole_masses_by_direction_mₑ": {"in the ab plane": 1.1, "along c": 1.5}, "hole_density_of_states_mass_mₑ": 3.4, "effective_density_of_valence_states_at_300_K_per_cm3": 1.6e+20, "valence_top_at": "near k = (0, 0, 0.33)", "distance_to_the_next_valence_band_eV": 0.0}, "ground_state": {"method": "r²SCAN", "program": "dft", "energy_above_hull_meV_per_atom": 0, "magnetic_order": "none"}, "notes_on_the_results": {"notes": ["The remaining notes are on the crystal's structure and ground state.", "Learned potentials relaxed some other structures of this formula and put them higher, and DFT didn't calculate them, so one may still be lower."]}, "run_times": {"this_property": ["r²SCAN single point with band energies, 6 runs (6 atoms, 108 k-points): from 3 s (bands at 1 k-point) to 7 s (bands at 320 k-points) on 4 vCPUs (AMD EPYC), summing to 31 s.", "BoltzTraP2, band interpolation and Boltzmann transport (6 atoms, 3 bands, 425 irreducible k-points): 8 s on 4 vCPUs (Intel Xeon).", "Together these used 2.6 vCPU-minutes."]}}